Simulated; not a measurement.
{"formula": "CuPdP2O7", "space_group": "C2", "property": "relaxed structure and formation energy", "method": {"name": "r²SCAN+U (U = 3 eV on Cu)", "program": "dft", "known_error": "On oxides, oxysalts and halides of mono- and divalent Cu in our tests, each left out of the fit of its elements' energies, it missed measured formation enthalpies by 0.02 eV per atom on average. Its competing phases and elements may have used any of our builds. Put on one zero, their energies agreed within 0.13 meV per atom in nine of ten, but about one magnetic run in fifty ended in another state."}, "notes": ["The hull is built from a list of measured and predicted phases of these elements, in the same method. Most of those were relaxed by a learned potential and then loosely by DFT, which in a few left the potential's cell as it was.", "The energies of the metals with a U, and of O₂, F₂ and Cl₂, each have a shift that is fitted to measured formation enthalpies.", "A label such as O1 counts that element's sites, in the structure's order.", "Its gap is called direct or indirect in the zone of the magnetic cell, which is twice as large as the crystal's primitive cell and folds its bands.", "In our tests on ten oxides and oxychlorides of divalent Cu, the gap in r²SCAN with a U missed measured ones by 0.4 eV on average, and was from 1.0 too narrow to 0.4 too wide.", "r²SCAN+U can choose the wrong magnetic order, or give one to a crystal that really has none.", "Where Cu is beyond divalent, the gap and the moments can be false: r²SCAN with a U gave both to LaCuO₃, whose films are paramagnetic metals (Wang et al., arXiv:2504.07369, 2025)."], "caution": "Some of these results are doubtful; see the notes after them.", "structure": {"cell": {"a": 7.323, "b": 8.294, "c": 4.667, "beta": 111.88}, "sites": [["Cu", "2a", 0, 0, 0], ["Pd", "2a", 0, 0.3756, 0], ["P", "4c", 0.1834, 0.6813, 0.4181], ["O", "2b", 0, 0.6311, 0.5], ["O", "4c", 0.1396, 0.1819, 0.2677], ["O", "4c", 0.162, 0.8459, 0.2792], ["O", "4c", 0.2035, 0.546, 0.2124]], "relaxed_in": "r²SCAN+U (U = 3 eV on Cu)", "before_relaxation": {"source": "a calculated one from the Open Quantum Materials Database", "space_group": "C2", "cell": {"a": 6.859, "b": 8.318, "c": 4.488, "beta": 107.09}, "sites": [["Cu", "2a", 0, 0, 0], ["Pd", "2a", 0, 0.3841, 0], ["P", "4c", 0.204, 0.6973, 0.4101], ["O", "2b", 0, 0.6919, 0.5], ["O", "4c", 0.1234, 0.1915, 0.2777], ["O", "4c", 0.2069, 0.8511, 0.2305], ["O", "4c", 0.2156, 0.5443, 0.2293]]}}, "values": {"formation_energy_eV_per_atom": -1.794, "energy_above_hull_meV_per_atom": 36, "band_gap_eV": 1.38, "gap_is_direct": true, "least_direct_gap_eV": 1.38, "density_g_per_cm3": 4.34, "volume_Å3_per_atom": 11.96, "magnetic_order": "antiferromagnetic", "kind_of_order_is_decided_in_this_method": true, "net_moment_μB_per_formula_unit": 0.0, "dimensions_of_bonding": 3, "is_polar": true, "nearest_neighbours_Å": {"P–O": 1.49, "Cu–O": 1.89, "Pd–O": 2.02}, "neighbours": {"Cu": "6 O (2 at 1.89, 2 at 1.98 and 2 at 2.73 Å) [CuO₄ square, angles 81 to 95°]", "Pd": "4 O (2 at 2.02 and 2 at 2.06 Å) [PdO₄, with angles of 77, 91, 98 and 162°]", "P": "4 O at 1.49 to 1.58 Å", "O1": "2 P at 1.58 Å (149° apart)", "O2": "1 P at 1.55 Å, 1 Cu at 1.98 Å and 1 Pd at 2.06 Å", "O3": "1 P at 1.49 Å and 1 Cu at 1.89 Å (P–O–Cu 149°)", "O4": "1 P at 1.52 Å, 1 Pd at 2.02 Å (P–O–Pd 127°) and 1 Cu at 2.73 Å"}, "shortest_distances_of_other_pairs_Å": {"Cu–Pd": 3.11}, "lowest_mixture_of_other_formulas": [{"formula": "Cu2P2O7", "space_group": "C2/c", "share_of_atoms": 0.5, "formation_energy_eV_per_atom": -1.918, "structure_is_from": "the Materials Project"}, {"formula": "Pd2P2O7", "space_group": "C2/c", "share_of_atoms": 0.5, "formation_energy_eV_per_atom": -1.732, "structure_is_from": "the Materials Project"}], "energy_above_that_mixture_meV_per_atom": 31}, "notes_on_the_results": {"notes": ["DFT reaches this structure both by itself and after a learned potential has taken the relaxation's first steps. No distortion of lower symmetry was looked for, except any that an order of spins or orbitals brings, so the crystal may be unstable against one.", "The crystal's relaxation moved far from the starting structure.", "Through its 6 O, Cu shares an edge with 1 Pd, and corners with 2 Pd and 6 P. Through its 4 O, Pd shares an edge with 1 Cu, and corners with 2 Cu and 4 P. Through its 4 O, P shares corners with 3 Cu, 2 Pd and 1 P (P–O–P 149°).", "The formation energy is relative to Cu's fitted energy, fcc Pd (ferromagnetic in r²SCAN, unlike the real metal; the moments lower that metal by about 10 meV per Pd atom), black P (measured enthalpies usually start from red P or else from white P, which lies higher) and O₂'s fitted energy.", "The crystal lies 36 meV per atom above another structure of this formula, one built by analogy with a form of HgPdP₂O₇, in space group C2/c. That structure has a formation energy of −1.830 eV per atom and 12.2 Å³ per atom, and is listed with 22 atoms in its primitive cell. On its own mesh of k-points, that structure's gap is 1.3 eV in r²SCAN+U (a full calculation may find another magnetic order, and a gap that differs by about 1 eV).", "Occupations of the d shells' natural orbitals, out of 1 for each spin, with U = 3 eV on Cu: Cu, majority 1.00 × 2, 0.99 × 3 and minority 1.00 × 3, 0.99, 0.26.", "The electrons with a U may settle in several states, and this is the lowest that a search found in this cell."]}, "run_times": {"relaxation_and_ground_state": ["The learned potential PET-MAD, first guess at the structure, which DFT may not use (11 atoms): 16 s on 4 vCPUs (AMD EPYC).", "r²SCAN+U single point, 15 runs: from 8 s (11 atoms, 80 k-points, light settings) to 38 s (11 atoms, 216 k-points, spin-polarised, light settings) on 4 vCPUs (AMD EPYC), summing to 4.7 min.", "r²SCAN+U single point, 11 runs (spin-polarised): from 12 s (11 atoms, 288 k-points) to 28 s (22 atoms, 144 k-points) on 16 vCPUs, summing to 3.5 min.", "r²SCAN+U search for the lowest filling of the orbitals, 3 runs (spin-polarised, light settings): from 13 s to 61 s (both of those: 11 atoms, 24 k-points) on 4 vCPUs (AMD EPYC), summing to 87 s.", "r²SCAN+U relaxation, 3 runs (11 atoms, spin-polarised): from 9 s (48 k-points, 2 steps) to 27 s (144 k-points, 9 steps) on 16 vCPUs (AMD EPYC), summing to 63 s.", "r²SCAN+U single point with band energies, 2 runs (22 atoms, 144 k-points, spin-polarised): 40 s (bands at 41 k-points) and 53 s (bands at 105 k-points) on 16 vCPUs (AMD EPYC).", "Together these used 2.0 vCPU-hours."]}}